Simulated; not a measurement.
{"fragment": "CH3O", "formula": "CH3O", "face": "NiAl(100)", "about": "Part of a network of reactions for the thermal atomic layer deposition of NiAl on itself. The slab was cut from the crystal at rev-vdW-DF2's lattice (a = 2.881 Å), and is 8.6 Å thick, with its lowest 57% of atoms held and Al outermost. In rev-vdW-DF2 its surface energy is 26% above that of the lowest face that was tried, (110), at chemical potentials midway between those of the film's equilibria with its two neighbouring solids. In rev-vdW-DF2's tests of this slab with Cl, CO and an adatom, a finer k-mesh than the energies' moved an energy of adsorption by up to 0.02 eV (1.4%), a wider cell (where the site was the same) by 0.007 eV (0.4%), and more held layers by 0.03 eV (1.9%), where the percentages are of those energies' mean size.", "method": "Plane-wave PAW DFT. rev-vdW-DF2 made the structures and vibrations, from starts that learned potentials proposed, and r²SCAN+rVV10, optB88-vdW and RPBE are single points on those structures. optB88-vdW is close kin to rev-vdW-DF2, so their agreement shows little, and RPBE has no dispersion, so it binds large fragments too weakly. A star marks what is adsorbed. Each fragment is alone in its cell on a clean face, where a film that grows is crowded and rough. Energies are electronic, with no zero-point energy unless they say so. The slab is Al48Ni36, with its lowest 48 atoms held, in a cell of 1.00 nm² by 25 Å, with a dipole correction. Its k-mesh is 2×2 shifted for structures and 3×3 shifted for energies, which are extrapolated from a Gaussian smearing of 0.2 eV. Each energy had a search for lower electronic states. rev-vdW-DF2's also tested for a magnet, and the other methods have spin only where it found one. Free molecules and solids were relaxed in rev-vdW-DF2 too, in cells and meshes of their own, and each method has one cutoff for them and the slab. Atoms count as bonded within 1.22 times the sum of their covalent radii plus 0.1 Å, and hollows of different stacking aren't told apart. Wavenumbers are with the slab held still, so by the reduced mass the stretch of a bond to one of its atoms is too low, by up to about half where that atom is much the lighter.", "search": "The learned potential PET-MAD relaxed 40 starts, which were made by docking it at random sites. It then tried 16 changes to the lowest. Another learned potential relaxed 96 more starts. DFT relaxed 5 of the proposed structures.", "known_errors": ["Against 9 binding energies of H, O and small molecules on Ru, Rh and Ir, derived from measurements, the mean absolute error was 0.33 eV (29% of the mean size) in rev-vdW-DF2, 0.49 (43%) in r²SCAN+rVV10, 0.33 (29%) in optB88-vdW and 0.29 (25%) in RPBE. In rev-vdW-DF2, all of them were too strong. RPBE's error is mostly that of NH₃ and two alkanes, which it binds too weakly or not at all. In rev-vdW-DF2, 7 differences between them of over 0.2 eV (0.61 on average) were 25% off, and 100% had the right sign. So rev-vdW-DF2 missed our pass mark (0.2 eV and 25%, with differences under 50% off and 85% right in sign). Trends between faces are barely tested. No measured case had a halogen, a precursor or a large ligand, or was on Mo or a compound.", "A random 75 early fragments were searched again, about three times as hard and from another seed. In rev-vdW-DF2 that found a state over 0.1 eV lower (3% of a mean formation energy) in 6 of them, by at most 0.8 eV. The larger ones among them had had about 50 to 65 starts on PET-MAD, where later ones have 112."], "formation_energy_eV": {"reaction": "CH4(g) + H2O(g) → CH3O* + 1.5 H2(g)", "rev-vdW-DF2": -0.83, "r²SCAN+rVV10": -0.84, "optB88-vdW": -0.98, "RPBE": -0.16, "range": "0.82 eV, 117% of their mean size (0.15 eV without RPBE)", "signs": "agree"}, "in_rev-vdW-DF2": {"bonded": "O to 2 Al", "bonds_to_the_slab_Å": {"O5–Al(s)": [1.91, 1.91]}, "own_bonds_Å": {"C1–H2": 1.1, "C1–H3": 1.1, "C1–H4": 1.1, "C1–O5": 1.44}, "bader_charge_e": -0.96, "bader_charges_e": {"C1": 0.46, "H2": 0.02, "H3": 0.02, "H4": 0.01, "O5": -1.46}, "work_function_eV": {"clean": 4.22, "with_it": 3.78}, "largest_move_of_a_slab_atom_Å": 0.14, "wavenumbers_cm-1": "94 108 127 203 326 344 992 1124 1153 1412 1435 1440 2904 2982 3015", "poses_and_their_eV_above_it_on_the_structures_mesh": [["O to 2 Al", 0.0], ["O to 1 Al", 0.35]], "structure_Å": "C1 0.00 0.00 2.73; H2 0.79 0.54 3.26; H3 -0.22 -0.94 3.25; H4 -0.91 0.62 2.69; O5 0.45 -0.30 1.40; Al(s) 1.16 0.85 0.05; Al(s) -0.34 -1.40 0.05"}, "run_times": ["a search for a fragment's poses with the learned potential PET-MAD (89 atoms): 149 s on 16 vCPUs (AMD EPYC).", "relaxations with a learned potential, and not DFT (89 atoms): 14 s on one shared H100.", "rev-vdW-DF2 relaxation of a slab, 6 runs (84 to 89 atoms): 53 to 728 s each on 16 vCPUs (AMD EPYC, Intel Xeon).", "rev-vdW-DF2 single point on a slab, with a search for lower electronic states, 3 runs (84 to 89 atoms): 25 to 516 s each on 16 vCPUs (AMD EPYC, Intel Xeon).", "r²SCAN+rVV10 single point on a slab, with a search for lower electronic states, 2 runs (84 to 89 atoms): 214 to 218 s each on 16 vCPUs (Intel Xeon).", "optB88-vdW single point on a slab, with a search for lower electronic states, 2 runs (84 to 89 atoms): 37 to 91 s each on 16 vCPUs (AMD EPYC, Intel Xeon).", "RPBE single point on a slab, with a search for lower electronic states, 2 runs (84 to 89 atoms): 50 to 58 s each on 16 vCPUs (Intel Xeon).", "rev-vdW-DF2 force constants of an adsorbate by finite differences in the DFT code (89 atoms): 1,112 s on 16 vCPUs (Intel Xeon)."]}